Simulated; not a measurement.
{"formula": "GdBiO2Br2", "space_group": "P4mm", "property": "Bader charges", "method": {"name": "r²SCAN+rVV10, with Bader's analysis of the density", "program": "our DFT code", "known_error": "In our tests on over 100 crystals, our DFT code's and VASP's mean charges of an element differed by 0.01 e in the median, and by about 0.3 e at most, in perchlorates, where our DFT code's match a calculation with all the electrons."}, "notes": ["Sites are numbered by element in the order of the structure's list, and are given only where an element's atoms differ by 0.05 e or more.", "A Bader charge is not an oxidation state: in a salt it's usually smaller, and in an alloy it also counts how the atoms share the space.", "Our own script averages the atoms' charges, and gives any maximum of the density on a bond between two like atoms of a non-metal or metalloid to those atoms.", "The values leave out spin–orbit coupling.", "The remaining notes are on the crystal's structure and ground state.", "Without spin–orbit coupling, a wide gap in r²SCAN+rVV10 of an oxide of Bi is typically within about 10% of the measured edge of absorption.", "With spin–orbit coupling a gap in r²SCAN+rVV10 is usually too narrow, so it needn't be nearer the real one than the gap without.", "r²SCAN+rVV10 can choose the wrong magnetic order, or give one to a crystal that really has none."], "caution": "The crystal's structure or ground state is in some doubt; see the notes after the results.", "values": {"mean_charges_e": {"Gd": 2.12, "Bi": 1.88, "O": -1.3, "Br": -0.7}, "charges_of_unlike_sites_e": {"Br1": -0.66, "Br2": -0.74}, "mean_basin_volumes_Å3": {"Gd": 15.6, "Bi": 18.6, "O": 12.1, "Br": 32.0}}, "structure": {"cell": {"a": 3.905, "c": 8.024}, "sites": [["Gd", "1a", 0, 0, 0], ["Bi", "1b", 0.5, 0.5, 0.3], ["O", "2c", 0.5, 0, 0.1478], ["Br", "1a", 0, 0, 0.5027], ["Br", "1b", 0.5, 0.5, 0.8128]], "relaxed_in": "r²SCAN+rVV10", "starting_structure": "a calculated one, made by putting other elements into a structure from the Materials Project or the Crystallography Open Database and relaxing it with the learned potential PET-OMat"}, "ground_state": {"method": "r²SCAN+rVV10", "program": "our DFT code", "energy_above_hull_meV_per_atom": 3, "magnetic_order": "antiferromagnetic"}, "notes_on_the_results": {"notes": ["The remaining notes are on the crystal's structure and ground state.", "The crystal's relaxation moved far from the starting structure."]}, "run_times": {"this_property": ["Our DFT code, r²SCAN+rVV10 single point with Bader charges (12 atoms, 150 k-points, spin-polarised): 94 s on 4 vCPUs (Intel Xeon)."]}}